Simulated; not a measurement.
{"material": "A free film of brookite (Pbca) TiO2 with (001) faces, 6 layers of cations thick, at its crystal's own lattice, with 2 × (NH3 taken up) on each face of the cell", "series": ["A free film of brookite (Pbca) TiO2 with (001) faces, 6 layers of cations thick, at its crystal's own lattice, with both faces ended alike. What changes is the ending.", "A free film of brookite (Pbca) TiO2 with (001) faces, 6 layers of cations thick, at its crystal's own lattice, with n × (NH3 taken up) on each face of the cell. What changes is the number n."], "method": "Plane-wave PAW DFT in VASP 6.6.1, with static nuclei and a 600 eV cutoff, on a neutral periodic film of Ti24O48H12N4 with 14 Å of vacuum and a dipole correction. It was cut from the crystal's r²SCAN+rVV10 structure (indexed on a cell of 9.167, 5.441 and 5.123 Å at 90.0°, 90.0° and 90.0°), with a face of 5.441 × 9.167 Å at 90.0°. Energies are on a 2×1 k-mesh that is shifted off Γ. Levels are on a 2×2 one with Γ, which can miss a band's edge, and so are HSE06's energies, as differences from r²SCAN+rVV10's. One-shot HSE06 is HSE06's energy and levels on r²SCAN+rVV10's orbitals, without self-consistency. There is no vibrational energy, substrate or electrode. The learned potential PET-MAD, with an electrostatic term of ours, relaxed 1050 arrangements of a face on 2 cuts of the crystal, with the inside held, and then 62 whole films. With its steps, r²SCAN+rVV10 relaxed 5 structures, and this is the lowest that keeps the phase. The others ended +0.01, +0.02, +0.20 and +0.38 eV from it. No larger cell was searched, and no other phase unless the film fell into it. Every atom was free, with no symmetry. The other functionals' values are single points on that structure and on its crystal's. By our own marks, a film keeps its phase if at most a twentieth of its middle layers' bonds break, as few are new, and as vectors they lie within 0.35 Å of the crystal's on average. A bond that moves by over 1.2 Å counts as broken.", "known_errors": ["r²SCAN+rVV10's adsorption energies of water, with no vibrations, against 10 heats measured on oxides' powders: 39% off on average (our mark is 25%), and 10 are too large in size; the changes between them are 59% off (mark 50%), and 26 of 33 go the right way. This missed our marks.", "r²SCAN+rVV10's adsorption energies of water and ammonia, with no vibrations, against 6 from thermal desorption off single faces of TiO2 and MgO: 24% off on average (our mark is 25%), and 5 are too large in size; the changes between them are 40% off (mark 50%), and 6 of 6 go the right way. This met our marks.", "r²SCAN+rVV10's surface energies with water, against 7 measured on powders: 62% off on average (our mark is 25%), and 0 are too large in size; the changes between them are 92% off (mark 50%), and 13 of 17 go the right way. This missed our marks.", "The crystals' ionisation energies in HSE06, one-shot or self-consistent, against 9 from photoemission on oxides and GaN: 7% off on average (our mark is 10%), and 3 are too large in size; the changes between them are 71% off (mark 50%), and 24 of 27 go the right way. This missed our marks.", "A search with twice the effort, from another seed, found a lower form, by over 0.02 J/m², in 3 of 34 films with an ending or moved ions that keep their phase. The largest gain was 0.09 J/m², or 8% of their mean surface energy.", "The records give the forms so found, but a film with no such start may have missed as much.", "With hydrogen on the faces, the levels depend on which of several nearly tied arrangements is lowest. In 33 of our first 94 watered films with several forms, those within 0.1 eV of each other differed by over 0.5 eV in the vacuum's step, and by up to 1.9 eV, or 30% of an ionisation energy.", "In PBEsol, Quantum ESPRESSO's energies for each area differ from VASP's by 1.1% on average, in 82 of our bare films.", "On average over the 83 of our bare TiO2 films that had both, one-shot HSE06 differs from self-consistent HSE06 by 1.2% in the energy for each area, -0.04 eV (-0.4%) in the ionisation energy and +0.40 eV (+10.1%) in the gap.", "All these functionals put the anatase, brookite and α-PbO₂-type crystals under rutile, but calorimetry has the first two 27 and 7 meV per cation over it (Ranade et al., 2002), so comparisons of TiO2's phases are biased against rutile."], "thickness_at_the_crystal's_density_nm": 1.54, "r²SCAN+rVV10_phase": "Of the 72 bonds that its middle has as cut, it has broken 0, and it has made 0 new. As vectors they lie 0.06 Å from the crystal's. The coordination there is 5.7. So it keeps its phase.", "energies": {"about": "The film's energy over that of its crystal and the gases, for the area of its two faces, so it's their mean. The cell takes up 4 NH3, as free molecules at 0 K.", "surface_energy_J_per_m2": {"r²SCAN+rVV10": 0.587, "r²SCAN": 0.489, "PBEsol": 0.385, "LDA": 0.349, "one-shot HSE06": 0.46, "spread_as_percent_of_the_main_value": 41}, "the_compound's_usual_phase": "rutile (P4₂/mnm)", "the_film's_energy_over_that_phase's_crystal_and_the_gases_meV_per_cation": {"r²SCAN+rVV10": 136.6, "r²SCAN": 98.0, "PBEsol": 58.1, "LDA": 59.0, "one-shot HSE06": 76.6}, "its_own_crystal's_part_of_that_meV_per_cation": {"r²SCAN+rVV10": -15.8, "r²SCAN": -28.7, "PBEsol": -41.9, "LDA": -31.7, "one-shot HSE06": -42.7}, "coverage": "4.01 × (NH3 taken up) per nm²", "energy_of_the_change_from_the_bare_film_eV": {"for": "each (NH3 taken up)", "r²SCAN+rVV10": -1.131, "r²SCAN": -0.843, "PBEsol": -0.816, "LDA": -1.349, "one-shot HSE06": -0.515, "methods_agree_on_the_sign": "yes"}}, "r²SCAN+rVV10_stress": {"about": "The film's stress beyond its crystal's, as the mean of its two faces. It's positive where a face would shrink, and x is along the cell's first axis.", "surface_stress_N_per_m": {"xx": 0.35, "yy": -0.28, "xy": 0.02}}, "levels_eV": {"the_top's_vacuum_over_the_bottom's": {"r²SCAN+rVV10": -0.01, "r²SCAN": -0.01, "PBEsol": -0.01, "LDA": -0.01}, "about_the_edges": "Against the vacuum beside each face. The film's own edges are its last filled and first empty levels, wherever in the film they lie. The crystal's edges are those of the bulk, placed by the mean potential at the middle layers' cations, so they leave out surface states and confinement.", "the_film's_own_edges": {"r²SCAN+rVV10": {"top": {"ionisation_energy": 6.19, "electron_affinity": 3.42}, "bottom": {"ionisation_energy": 6.2, "electron_affinity": 3.43}, "gap": 2.77}, "one-shot HSE06": {"top": {"ionisation_energy": 6.87, "electron_affinity": 2.58}, "bottom": {"ionisation_energy": 6.87, "electron_affinity": 2.59}, "gap": 4.28}}, "the_crystal's_edges": {"r²SCAN+rVV10": {"top": {"ionisation_energy": 6.15, "electron_affinity": 3.44}, "bottom": {"ionisation_energy": 6.16, "electron_affinity": 3.44}, "gap": 2.72}, "one-shot HSE06": {"top": {"ionisation_energy": 6.85, "electron_affinity": 2.61}, "bottom": {"ionisation_energy": 6.85, "electron_affinity": 2.61}, "gap": 4.24}}, "change_in_the_crystal's_ionisation_energy_from_the_bare_film_as_the_faces'_mean": {"r²SCAN+rVV10": -2.67, "one-shot HSE06": -2.68, "methods_agree_on_the_sign": "yes"}}, "r²SCAN+rVV10_structure": {"about": "Coordinations are Hoppe's effective ones, with their weighted bond lengths. An anion's charge is Bader's, with its hydrogens'. A face's anions are those down to 1.2 Å under its outer layer of cations. As cut, each layer has cations at more than one height, and the spacings are between the layers' mean heights, not between single planes.", "space_group_within_0.05_A": "P2_1", "its_cut_leaves_two_like_faces": true, "the_crystal": {"coordination": 5.8, "bond_A": 1.943, "bader_charge_e": 2.35, "anions": ["16 O on 3 cations at 1.96 Å, -1.18 e"]}, "layers_of_cations_from_the_top": {"coordination": [4.8, 5.7, 5.7, 5.7, 5.7, 4.8], "bond_A": [1.912, 1.937, 1.942, 1.942, 1.937, 1.912], "bader_charge_e": [2.29, 2.34, 2.35, 2.35, 2.34, 2.29]}, "spacings_between_them_A": [2.551, 2.57, 2.545, 2.57, 2.551], "their_changes_from_the_crystal's_percent": [-0.4, 0.3, -0.6, 0.3, -0.4], "each_face's_anions_and_any_foreign_ones_inside": {"top": ["1 NH2 on 2 cations at 2.14 Å, -0.54 e", "1 NH3 on 1 cation at 2.22 Å, +0.09 e", "3 O on 2 cations at 1.85 Å, -1.13 e", "4 O on 3 cations at 1.97 Å, -1.18 e", "1 OH on 1 cation at 1.84 Å, -0.58 e"], "bottom": ["1 NH2 on 2 cations at 2.14 Å, -0.54 e", "1 NH3 on 1 cation at 2.22 Å, +0.09 e", "3 O on 2 cations at 1.85 Å, -1.13 e", "4 O on 3 cations at 1.97 Å, -1.18 e", "1 OH on 1 cation at 1.84 Å, -0.58 e"]}, "cell_A": [[5.441, 0.0, 0.0], [0.0, 9.167, 0.0], [0.0, 0.0, 31.6]], "fractional_positions": {"H": "0.3049 0.7272 0.7788; 0.6605 0.1680 0.7694; 0.4841 0.8631 0.7639; 0.3998 0.2486 0.7529; 0.6736 0.3252 0.7454; 0.0249 0.1667 0.7297; 0.4725 0.6666 0.2702; 0.8224 0.8242 0.2543; 0.0976 0.7488 0.2470; 0.0141 0.3626 0.2360; 0.8382 0.6668 0.2305; 0.1934 0.2265 0.2212", "N": "0.3665 0.7848 0.7534; 0.5816 0.2290 0.7464; 0.9159 0.7284 0.2535; 0.1313 0.2844 0.2465", "O": "0.8658 0.7326 0.7450; 0.0883 0.2648 0.7360; 0.3563 0.5046 0.7192; 0.8622 0.0147 0.7168; 0.3560 0.9870 0.6929; 0.8495 0.5091 0.6927; 0.1033 0.7672 0.6659; 0.6055 0.7306 0.6654; 0.4021 0.2746 0.6597; 0.8913 0.2271 0.6562; 0.1555 0.4887 0.6331; 0.6513 0.0074 0.6326; 0.6506 0.5056 0.6104; 0.1492 0.9921 0.6104; 0.3857 0.7695 0.5865; 0.8868 0.7276 0.5863; 0.6102 0.2283 0.5760; 0.1143 0.2692 0.5758; 0.3481 0.4888 0.5519; 0.8458 0.0078 0.5512; 0.8490 0.5083 0.5296; 0.3467 0.9898 0.5294; 0.1052 0.7693 0.5055; 0.6049 0.7282 0.5054; 0.3924 0.2695 0.4945; 0.8924 0.2285 0.4944; 0.1507 0.4897 0.4705; 0.6486 0.0081 0.4704; 0.6515 0.5077 0.4488; 0.1496 0.9888 0.4480; 0.3833 0.7695 0.4241; 0.8873 0.7285 0.4240; 0.6106 0.2273 0.4137; 0.1118 0.2693 0.4134; 0.8466 0.0055 0.3896; 0.3484 0.4920 0.3895; 0.8463 0.5074 0.3673; 0.3418 0.9888 0.3668; 0.6061 0.7269 0.3437; 0.0955 0.7744 0.3403; 0.8917 0.2307 0.3344; 0.3943 0.2673 0.3341; 0.6479 0.0090 0.3073; 0.1414 0.4867 0.3070; 0.6350 0.5145 0.2832; 0.1411 0.0044 0.2806; 0.4092 0.7647 0.2639; 0.6318 0.2324 0.2549", "Ti": "0.0711 0.8562 0.7175; 0.6081 0.6411 0.7157; 0.1432 0.3884 0.6910; 0.6259 0.1146 0.6851; 0.3875 0.8797 0.6386; 0.9001 0.6163 0.6374; 0.4024 0.3640 0.6054; 0.9018 0.1376 0.6047; 0.5871 0.6300 0.5582; 0.0871 0.8698 0.5579; 0.0990 0.3729 0.5225; 0.5981 0.1250 0.5223; 0.8994 0.6248 0.4775; 0.3983 0.8727 0.4775; 0.4103 0.3697 0.4420; 0.9104 0.1298 0.4418; 0.5958 0.6378 0.3952; 0.0952 0.8641 0.3945; 0.5977 0.1163 0.3625; 0.1100 0.3797 0.3613; 0.8719 0.6144 0.3149; 0.3540 0.8884 0.3090; 0.8892 0.1409 0.2842; 0.4265 0.3560 0.2825"}}, "notes_on_the_results": {"doubts": ["The bare film that its change counts from lies on another cut of the crystal, so that change includes rearranging the film from one cut to the other."]}, "run_times": ["a crystal's r²SCAN+rVV10 relaxation in VASP, with steps from PET-MAD (24 atoms): 976 s on 16 vCPUs (Intel Xeon).", "a search of the faces with the learned potential PET-MAD, 7 runs (72 to 88 atoms): 166 to 790 s each on 16 vCPUs (AMD EPYC, Intel Xeon).", "a film's r²SCAN+rVV10 relaxation in VASP, with steps from PET-MAD, 5 runs (72 atoms): 1,091 to 1,334 s each on 16 vCPUs (AMD EPYC).", "a film's r²SCAN+rVV10 relaxation in VASP, with steps from PET-MAD, 6 runs (88 atoms): 851 to 2,214 s each on 32 vCPUs (AMD EPYC, Intel Xeon).", "relaxations with the learned potential PET-MAD, 5 runs (72 to 88 atoms): 18 to 35 s each on 8 vCPUs (AMD EPYC, Intel Xeon).", "a film's single points in VASP, in r²SCAN+rVV10, r²SCAN, PBEsol and the LDA, with Bader's charges by critic2 (88 atoms): 1,938 s on 32 vCPUs (AMD EPYC).", "a film's one-shot HSE06 single point in VASP, after one in r²SCAN+rVV10, 2 runs (72 to 88 atoms): 1,292 to 2,319 s each on 32 vCPUs (Intel Xeon).", "a crystal's single points in VASP, in r²SCAN+rVV10, r²SCAN, PBEsol and the LDA, with Bader's charges by critic2, 2 runs (6 to 24 atoms): 170 to 580 s each on 8 vCPUs (AMD EPYC).", "a crystal's one-shot HSE06 single point in VASP, after one in r²SCAN+rVV10, 2 runs (24 atoms): 318 to 511 s each on 16 vCPUs (AMD EPYC).", "a crystal's single points in VASP, in r²SCAN+rVV10, r²SCAN, PBEsol and the LDA, with Bader's charges by critic2 (24 atoms): 640 s on 16 vCPUs (AMD EPYC).", "a crystal's r²SCAN+rVV10 relaxation in VASP, with steps from PET-MAD (6 atoms): 218 s on 8 vCPUs (AMD EPYC).", "a crystal's one-shot HSE06 single point in VASP, after one in r²SCAN+rVV10 (6 atoms): 351 s on 8 vCPUs (AMD EPYC).", "a film's single points in VASP, in r²SCAN+rVV10, r²SCAN, PBEsol and the LDA, with Bader's charges by critic2 (72 atoms): 2,976 s on 16 vCPUs (AMD EPYC).", "a molecule's r²SCAN+rVV10 relaxation in VASP, and its single points in the other functionals (4 atoms): 344 s on 16 vCPUs (Intel Xeon)."]}